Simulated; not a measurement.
{"formula": "LaZnSbO", "space_group": "P4/nmm", "property": "Seebeck coefficient against doping and temperature", "of": {"carriers": "holes"}, "method": {"name": "Boltzmann equation at a constant relaxation time, on HSE06's bands with spin–orbit coupling", "program": "The DFT code and BoltzTraP2 26.3.1", "known_error": "In our tests on five undoped semimetals at 300 K, it had the wrong sign in two, and missed the measured coefficients by 8 to 79 μV/K, while it gave another, Fe₂VAl, a false gap of about 1 eV. In later tests with the DFT code on ScAs and WSi₂, whose bands overlap by over 1 eV, it had the right signs, and missed their small coefficients by up to 7 μV/K. In our tests on 16 doped crystals with gaps under 1 eV in r²SCAN, it missed 66 measured coefficients by 20 μV/K in the median, and nine in ten by under 70. Our tests had bands that were fitted to HSE06's levels at fewer k-points. Our checks add no k-points between the lines that a note describes, so a value can occasionally be off by several times what they show, above all where many bands cross near an edge, as in a supercell."}, "notes": ["The undoped values hang on the gap, and the coefficient above all on the assumption that electrons and holes have the same relaxation time. At 300 K they hold only for a perfect crystal, since a real one's defects can outnumber so few carriers.", "Each mass is that of one parabolic band with as many holes and the same conductivity or Seebeck coefficient. Those are of the holes alone, and count the undoped crystal's own among them.", "While one sign of carrier conducts, the coefficient depends on how the relaxation time changes with energy, and not on its length. The second set of values has scattering in proportion to the density of states, which in doped crystals missed measurements by more, nearly always falling short, and sometimes had the wrong sign.", "Doping only moves the Fermi level in the static crystal's bands, which is crude at 10²¹ per cm³. Phonon drag and polarons are left out, and whether the crystal can be so doped or so heated isn't calculated.", "The remaining notes are on the crystal's structure and ground state.", "With spin–orbit coupling a gap in r²SCAN is usually too narrow, so it needn't be nearer the real one than the gap without."], "caution": "Some of these results are doubtful; see the notes after them.", "values": {"net_doping_per_cm3": [1e+18, 1e+19, 1e+20, 1e+21], "seebeck_coefficient_microvolt_per_K": {"300 K": [395, 210, 89, 36], "600 K": [212, 325, 172, 68], "900 K": [-49, 242, 231, 95]}, "seebeck_coefficient_with_scattering_by_density_of_states_microvolt_per_K": {"300 K": [325, 141, 30, 24], "600 K": [-27, 222, 81, 45], "900 K": [-211, -1, 128, 64]}, "seebeck_coefficient_by_axis_microvolt_per_K": {"a": {"300 K": [396, 212, 89, 37], "600 K": [210, 326, 172, 69], "900 K": [-51, 241, 232, 96]}, "c": {"300 K": [374, 187, 78, 9], "600 K": [246, 300, 155, 22], "900 K": [29, 255, 199, 35]}}, "conductivity_over_relaxation_time_1e18_per_ohm_m_s": {"300 K": [0.082, 0.79, 6.3, 51], "600 K": [0.12, 0.67, 6.0, 50], "900 K": [0.66, 0.82, 5.7, 50]}, "conductivity_over_relaxation_time_by_axis_1e18_per_ohm_m_s": {"a": {"300 K": [0.12, 1.1, 9.1, 74], "600 K": [0.17, 0.97, 8.6, 74], "900 K": [0.96, 1.2, 8.3, 73]}, "c": {"300 K": [0.012, 0.11, 0.63, 3.8], "600 K": [0.013, 0.079, 0.61, 3.5], "900 K": [0.057, 0.081, 0.55, 3.1]}}, "undoped_seebeck_coefficient_microvolt_per_K": {"300 K": -198, "600 K": -130, "900 K": -91}, "undoped_seebeck_coefficient_with_scattering_by_density_of_states_microvolt_per_K": {"300 K": -393, "600 K": -272, "900 K": -224}, "undoped_seebeck_coefficient_by_axis_microvolt_per_K": {"a": {"300 K": -202, "600 K": -133, "900 K": -93}, "c": {"300 K": -115, "600 K": -60, "900 K": -11}}, "undoped_conductivity_over_relaxation_time_1e18_per_ohm_m_s": {"300 K": 0.0011, "600 K": 0.11, "900 K": 0.68}, "undoped_conductivity_over_relaxation_time_by_axis_1e18_per_ohm_m_s": {"a": {"300 K": 0.0015, "600 K": 0.16, "900 K": 0.99}, "c": {"300 K": 0.00014, "600 K": 0.011, "900 K": 0.058}}, "undoped_carriers_of_each_sign_per_cm3": {"300 K": 4700000000000000.0, "600 K": 5.4e+17, "900 K": 3.7e+18}, "fermi_level_below_the_valence_band_top_eV": {"300 K": [-0.05, 0.02, 0.13, 0.39], "600 K": [-0.16, -0.05, 0.1, 0.39], "900 K": [-0.21, -0.13, 0.06, 0.38]}, "conductivity_mass_in_electron_masses": {"300 K": [0.34, 0.36, 0.45, 0.55], "600 K": [0.42, 0.42, 0.47, 0.56], "900 K": [0.47, 0.47, 0.5, 0.56]}, "seebeck_mass_in_electron_masses": {"300 K": [0.47, 0.49, 0.68, 1.2], "600 K": [0.64, 0.65, 0.8, 1.2], "900 K": [0.81, 0.82, 0.91, 1.1]}, "highest_power_factor_over_relaxation_time_1e10_W_per_m_K2_s": {"300 K": 7.6, "600 K": 25, "900 K": 47}, "doping_at_that_power_factor_per_cm3": {"300 K": 5e+20, "600 K": 6e+20, "900 K": 7e+20}, "seebeck_coefficient_at_that_power_factor_microvolt_per_K": {"300 K": 53, "600 K": 91, "900 K": 118}, "with_a_coefficient_of_at_least_100_microvolt_per_K": {"highest_power_factor_over_relaxation_time_1e10_W_per_m_K2_s": {"300 K": 4.8, "600 K": 25}, "doping_at_that_power_factor_per_cm3": {"300 K": 7e+19, "600 K": 5e+20}, "seebeck_coefficient_at_that_power_factor_microvolt_per_K": {"300 K": 101, "600 K": 101}}, "gap_of_these_bands_eV": 0.36}, "structure": {"origin_choice": 2, "cell": {"a": 4.228, "c": 9.602}, "sites": [["La", "2c", 0.25, 0.25, 0.3796], ["Zn", "2a", 0.75, 0.25, 0], ["Sb", "2c", 0.25, 0.25, 0.8226], ["O", "2b", 0.75, 0.25, 0.5]], "relaxed_in": "r²SCAN", "starting_structure": "a calculated one from the Materials Project"}, "ground_state": {"method": "r²SCAN", "program": "dft", "energy_above_hull_meV_per_atom": 0, "magnetic_order": "none"}, "notes_on_the_results": {"notes": ["HSE06's levels were calculated at every k-point. A rough fit to them, from r²SCAN's bands, served only to choose the first of those k-points.", "The bands have a gap of 0.36 eV, against next to no gap or overlap in r²SCAN with spin–orbit coupling. HSE06 was made self-consistent on a thin k-mesh, which can widen a narrow gap by about 0.05 eV. HSE06 places f bands only roughly, so these results would be unreliable if the narrow f bands of La lay near a band edge, which this calculation doesn't tell.", "Within 0.3 eV of their top, the valence bands have maxima at Γ (one valley).", "The sums count the calculated bands' states within 1.2 eV of the band edges, with BoltzTraP2's limit on the Fermi function's argument (fd._FD_XMAX) set to 60. For the second set, our script finds the mean squared velocity at each energy in bins of 0.005 meV, on up to eight randomly shifted k-meshes.", "BoltzTraP2 interpolated the bands from 618 k-points that symmetry leaves distinct, and misses further points near the edges by about 1 meV. The crystal's lattice planes lie up to 9.6 Å apart, so each k-point near a band edge was put on a line of 16 across the zone, at right angles to those planes. As a check, the sums were repeated with lines of half as many, and with a Fourier series that is smoother from one line to the next, each time with other random shifts. That changes the given tables of Seebeck coefficients and conductivities by 1% or less, with a coefficient's size taken as at least 86 μV/K and at most 500.", "The undoped crystal's own electrons and holes change the coefficient by 10 μV/K or more up to 10¹⁸ per cm³ at 600 K and up to 10¹⁹ at 900 K, and the second set's often at heavier doping and lower temperature too. Those values, of which some even have their sign reversed, hang on the gap, and on giving electrons and holes the same relaxation time.", "The values without an axis are for grains of all orientations side by side. It can conduct under 5% as well along c as it does at best, so the coefficient there is of little use, and a few carriers of the other sign can set it.", "The highest power factor is sought among the dopings of 10¹⁷ to 10²¹ per cm³ that give the coefficient the carriers' own sign, and leave the Fermi level within 0.5 eV of the gap. At 300 and 600 K its coefficient is under 100 μV/K in size, so the carriers' own conduction of heat would leave a poor thermoelectric.", "The remaining notes are on the crystal's structure and ground state.", "In r²SCAN, a gap as narrow as this crystal's is often half the real one, or less."]}, "run_times": {"this_property": ["r²SCAN+SOC single point with band energies, 4 runs (8 atoms, 100 k-points): from 12 s (bands at 38 k-points) to 20 s (bands at 108 k-points) on 16 vCPUs (AMD EPYC), summing to 67 s.", "r²SCAN+SOC single point with band energies, 2 runs (8 atoms, 100 k-points): 20 s (bands at 6 k-points) and 22 s (bands at 10 k-points) on 4 vCPUs (AMD EPYC).", "Gaussian-process model of a hybrid's correction to the bands, 3 runs: 1 s each on 4 vCPUs, summing to 3 s.", "HSE06+SOC single point with band energies, 7 runs (8 atoms, 32 k-points, light settings): from 84 s (bands at 18 k-points) to 22 min (bands at 133 k-points) on 16 vCPUs, summing to 55 min.", "BoltzTraP2, band interpolation and Boltzmann transport, 3 runs (8 atoms, 6 bands): from 18 s to 30 s (both of those: 618 irreducible k-points) on 4 vCPUs (AMD EPYC), summing to 70 s.", "BoltzTraP2, band interpolation and search for valleys (8 atoms, 6 bands, 241 irreducible k-points): 10 s on 4 vCPUs (AMD EPYC).", "Together these used 15 vCPU-hours."]}}